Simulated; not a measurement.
{"formula": "BaTe4O9", "space_group": "C2/c", "property": "point defect", "of": {"defect": "O vacancy", "site": ["O", "8f", 0.0064, 0.4975, 0.0566]}, "method": {"name": "HSE06 supercell at one k-point, with the atoms held where r²SCAN left them after a search in PBEsol, and corrected for its size", "program": "VASP 6.6.1, with our DFT code for the band gap and the permittivities, and pydefect 0.10.1 for the correction", "known_error": "Seven anion vacancies' levels were 0.5 eV from measured ones on average."}, "notes": ["A charge more negative than −2 would be unusual for this defect, and isn't counted.", "Only the nearest neighbours are listed, so longer bonds may be left out.", "The remaining notes are on the crystal's structure and ground state.", "The gap in r²SCAN is typically 20 to 30% too narrow, by our tests."], "caution": "Some of these results are doubtful; see the notes after them.", "structure": {"cell": {"a": 19.693, "b": 4.55, "c": 23.294, "beta": 113.13}, "sites": [["Ba", "8f", 0.2089, 0.2174, 0.1596], ["Te", "8f", 0.0398, 0.323, 0.6528], ["Te", "8f", 0.0831, 0.348, 0.5086], ["Te", "8f", 0.1129, 0.1727, 0.2813], ["Te", "8f", 0.197, 0.0159, 0.4498], ["O", "8f", 0.0064, 0.4975, 0.0566], ["O", "8f", 0.0602, 0.2833, 0.1822], ["O", "8f", 0.0906, 0.2145, 0.746], ["O", "8f", 0.1128, 0.2611, 0.4349], ["O", "8f", 0.1261, 0.2633, 0.6412], ["O", "8f", 0.1361, 0.311, 0.0321], ["O", "8f", 0.1672, 0.0651, 0.8607], ["O", "8f", 0.203, 0.2355, 0.2763], ["O", "8f", 0.2383, 0.1782, 0.551]], "relaxed_in": "r²SCAN", "starting_structure": "a measured one from the Crystallography Open Database"}, "values": {"host_band_gap_eV": 4.3, "stable_charges": null, "transition_levels": [{"charges": "+2/0", "above_valence_band_eV": 2.05, "below_conduction_band_eV": 2.25}, {"charges": "0/-2", "above_valence_band_eV": null, "below_conduction_band_eV": null}]}, "ground_state": {"method": "r²SCAN", "program": "our DFT code", "energy_above_hull_meV_per_atom": 0, "magnetic_order": "none"}, "notes_on_the_results": {"notes": ["Charges from +2 to −4 were calculated, in a supercell of 112 atoms whose images lie 9.1 Å apart. There, at one mean-value k-point, away from Γ, VASP relaxed 21 defect structures with PBEsol, and then, with r²SCAN, the best at each charge that the defect held. A relaxation stops, often at its first step in the second functional, once it is predicted to gain under 4 meV more in the first or 8 meV in the second, and that gain is counted. One that runs out of steps may have up to 50 meV left. The size correction (after Kumagai and Oba) uses a static permittivity of 10 to 32 by axis. Of three sites it is on the one that is lowest at a charge of +2, by 0.33 and 0.37 eV in PBEsol. Its other charges were started only there, and on another site its levels may differ. Of the nine sites that O has, only three were calculated.", "VASP then ran HSE06 on seven of the defect's structures and on the perfect cell, with the atoms held. Those are the states that were stable in r²SCAN or might become so, and the hybrid hasn't tested any other charge. The valence-band top is the perfect cell's highest level, moved by r²SCAN's step from its k-point to the true top, and the gap of 4.3 eV is HSE06's by our DFT code. These values leave out spin–orbit coupling, which narrows the ground state's gap by 0.07 eV.", "The study in r²SCAN has these doubts. At a charge of −2, but for the move of the conduction-band bottom to HSE06's, electrons are bound hardly more deeply than in the perfect crystal, if at all, and may lie on the host. So that charge isn't counted. At a charge of −4, but for the move of the conduction-band bottom to HSE06's, electrons are bound hardly more deeply than in the perfect crystal, if at all, and may lie on the host. So that charge isn't counted. Whether a charge more negative than 0 is stable isn't known, since that turns on an energy that this method can't give. The hybrid ran only on its structures, so a level beside a charge of −2 and −4 isn't settled here either.", "As the Fermi level rises through the gap, the defect's charge seems to go from +2 to 0, then −2, then −4. (+2/0) lies 2.05 eV above the valence-band top and 2.25 eV below the conduction-band bottom. It takes more than one electron at once (negative U), and there the charge +1 lies 0.20 eV higher. (0/−2) isn't settled, and came out 3.18 eV above the valence-band top and 1.12 eV below the conduction-band bottom. It takes more than one electron at once (negative U), and there the charge −1 lies 0.40 eV higher. (−2/−4) isn't settled, and came out 3.43 eV above the valence-band top and 0.87 eV below the conduction-band bottom. It takes more than one electron at once, but there the charge −3 lies 0.06 eV higher, so near that a negative U isn't shown.", "Counting from the valence-band top, the study from r²SCAN's energies, in the same gap, has (+2/0) at 1.92 eV; (0/−2) at 3.07 eV; (−2/−4) at 3.36 eV. Not all of that study's levels are settled.", "At a charge of +2, its 3 nearest Te (at first 1.94 to 2.31 Å away) move by 0.2 to 0.6 Å outwards. At a charge of 0, its 3 nearest Te (at first 1.94 to 2.31 Å away) move by up to 0.2 Å outwards and 0.4 Å inwards. At a charge of −2, its 3 nearest Te (at first 1.94 to 2.31 Å away) move by up to 0.8 Å inwards. At a charge of −4, one Te atom nearby moves 1.0 Å, and then has 1 O at 1.97 Å, while 2 other Te atoms move 0.6 to 0.9 Å.", "At a charge of +2, HSE06 leaves a force of 0.8 eV/Å, net of any in the perfect cell, on an atom, so that state might gain up to some tenths of an eV by relaxing.", "At a charge of −4 the defect has more electrons than its kind usually holds. The extra electrons may be trapped on the host's atoms beside it, and no run shows whether they would be lower if trapped far away.", "HSE06 often makes so wide a gap too narrow, by a few tenths of an eV or, in the widest, by over 2 eV, so levels may lie further from one edge or both than is given, and one just inside the true gap may be missed."]}, "run_times": {"this_property": ["Our DFT code, HSE06 single point with band energies (56 atoms, 12 k-points, bands at 3 k-points): 13 min on 32 vCPUs (AMD EPYC).", "Our DFT code, r²SCAN single point with band energies (56 atoms, 40 k-points, bands at 4 k-points): 27 s on 16 vCPUs (AMD EPYC).", "Our DFT code, r²SCAN DFPT Γ-point phonons, permittivity and Born charges with their ground state (56 atoms, 12 k-points, further k-points of its own for the field's response): 5.2 min on 16 vCPUs (AMD EPYC).", "pydefect, finite-size charge corrections, 30 runs: 2 to 4 s each on 4 vCPUs, summing to 99 s.", "Its runs, timed or not, include those on the perfect crystal, and the semilocal search for the defect's structures."]}}